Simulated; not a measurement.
{"formula": "RbLuO2", "space_group": "R-3m", "property": "point defect", "of": {"defect": "Lu on Rb's site"}, "method": {"name": "HSE06 supercell at one k-point, with the atoms held where r²SCAN left them after a search in PBEsol, and corrected for its size", "program": "VASP 6.6.1, with our DFT code for the band gap and the permittivities, and pydefect 0.10.1 for the correction"}, "notes": ["Charges from +2 to 0 were calculated, in a supercell of 48 atoms whose images lie 9.6 Å apart. There, at one mean-value k-point, away from Γ, VASP relaxed 13 defect structures with PBEsol, and then, with r²SCAN, the best at each charge that the defect held. A relaxation stops, often at its first step in the second functional, once it is predicted to gain under 4 meV more in the first or 8 meV in the second, and that gain is counted. One that runs out of steps may have up to 50 meV left. The size correction (after Kumagai and Oba) uses a static permittivity of 9.8 to 16.7 by axis.", "Each charge's spin was chosen at a k-point that splits degenerate levels, and in PBEsol unless another came close there, so a higher one may be the true one. Only the nearest neighbours are listed, so longer bonds may be left out.", "The remaining notes are on the crystal's structure and ground state.", "The gap in r²SCAN is typically 20 to 30% too narrow, by our tests."], "caution": "Some of these results are doubtful; see the notes after them.", "structure": {"cell": {"a": 3.4, "c": 19.464}, "sites": [["Rb", "3a", 0, 0, 0], ["Lu", "3b", 0, 0, 0.5], ["O", "6c", 0, 0, 0.2246]], "relaxed_in": "r²SCAN", "starting_structure": "a measured one from the Crystallography Open Database"}, "values": {"host_band_gap_eV": 5.02, "stable_charges": [2, 1, 0], "further_charges_may_be_stable": true, "transition_levels": [{"charges": "+2/+1", "above_valence_band_eV": 4.37, "below_conduction_band_eV": 0.65}, {"charges": "+1/0", "above_valence_band_eV": 4.75, "below_conduction_band_eV": 0.27}]}, "ground_state": {"method": "r²SCAN", "program": "our DFT code", "energy_above_hull_meV_per_atom": 0, "magnetic_order": "none"}, "notes_on_the_results": {"notes": ["VASP then ran HSE06 on four of the defect's structures and on the perfect cell, with the atoms held. Those are the states that were stable in r²SCAN or might become so, and the hybrid hasn't tested any other charge. The valence-band top is the perfect cell's highest level, moved by r²SCAN's step from its k-point to the true top, and the gap of 5.0 eV is HSE06's by our DFT code.", "As the Fermi level rises through the gap, the defect's charge goes from +2 to +1, then 0. (+2/+1) lies 4.37 eV above the valence-band top and 0.65 eV below the conduction-band bottom. (+1/0) lies 4.75 eV above the valence-band top and 0.27 eV below the conduction-band bottom. No negative state was found to be stable in the gap.", "Counting from the valence-band top, the study from r²SCAN's energies, in the same gap, has (+2/+1) at 4.07 eV; (+1/0) unsettled at 4.89 eV. That study's energy at a charge of +1 isn't plain r²SCAN's, whose self-interaction tends to spread a carrier. The trapped electron's energy is taken from its orbital, as calculated in the same structure without that carrier. Not all of that study's levels are settled.", "At a charge of +2, it has 4 O at 2.13 to 2.34 Å and 4 Rb at 3.43 to 3.54 Å, where Rb had 6 O at 2.89 Å and 6 Rb at 3.40 Å (of which 2 Rb are now 3.61 to 3.65 Å away and 2 O are now 3.23 Å away), and lies 0.5 Å off the site, and one O atom has moved 0.8 Å towards the defect's site. At a charge of +1, with one unpaired electron and 51% of the atoms' spin on one Lu, it has 4 O at 2.16 to 2.94 Å and 4 Rb at 3.28 to 3.53 Å, where Rb had 6 O at 2.89 Å and 6 Rb at 3.40 Å (of which 2 Rb are now 3.64 to 3.68 Å away and 2 O are now 3.23 to 3.27 Å away), and lies 0.5 Å off the site. At a charge of 0, with two unpaired electrons and 51% of the atoms' spin on one Lu, it has 4 O at 2.35 to 2.99 Å and 6 Rb at 3.40 to 3.55 Å, where Rb had 6 O at 2.89 Å and 6 Rb at 3.40 Å (of which 2 O are now 3.09 Å away), and lies 0.3 Å off the site.", "With self-interaction taken out, the study in r²SCAN traps an electron 0.95 eV from the conduction-band bottom, at a charge of +1. Methods can differ by half an eV or more on such a carrier, even on one structure.", "No run was made at a negative charge, since the search stops where PBEsol shows no level of the defect's own for more electrons, so such a state isn't ruled out.", "In r²SCAN another spin lay about as low at a charge of 0. The hybrid wasn't run with that spin, so such a charge may be more stable than it seems here.", "HSE06 often makes so wide a gap too narrow, by a few tenths of an eV or, in the widest, by over 2 eV, so levels may lie further from one edge or both than is given, and one just inside the true gap may be missed.", "Another form of this crystal is 2 meV per atom lower, so this one may be unstable to a distortion that this supercell can't hold."], "on_the_method": {"known_error": "This sort of defect wasn't checked systematically, but donors' levels deeper than 0.1 eV were 0.3 eV from measured ones on average, and anion vacancies' 0.5 eV."}}, "run_times": {"this_property": ["Our DFT code, r²SCAN single point (4 atoms, 196 k-points): 6 s on 4 vCPUs (Intel Xeon).", "Our DFT code, HSE06 single point with band energies (4 atoms, 100 k-points, bands at 1 k-point): 11 s on 16 vCPUs (Intel Xeon).", "Our DFT code, r²SCAN single point with band energies (4 atoms, 432 k-points, bands at 4 k-points): 5 s on 4 vCPUs (Intel Xeon).", "Our DFT code, r²SCAN DFPT Γ-point phonons, permittivity and Born charges with their ground state (4 atoms, 196 k-points, further k-points of its own for the field's response): 21 s on 4 vCPUs (AMD EPYC).", "pydefect, finite-size charge corrections, 24 runs: 1 to 4 s each on 4 vCPUs, summing to 55 s.", "Its runs, timed or not, include those on the perfect crystal, and the semilocal search for the defect's structures."]}}